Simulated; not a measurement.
{"material": "YAu on Si(110)", "family": "metallic compounds on silicon and germanium", "design": {"semiconductor": "Si", "face": "(110)", "contact": "YAu"}, "name": "YAu on Si(110)", "semiconductor": "Si", "semiconductor_face": "(110)", "contact": "YAu", "contact_structure": "relaxed from COD 1510318", "contact_space_group": "Pm-3m", "spin": "none, so any magnetic order is left out", "terminating_element": null, "segregated_element": null, "method": "Periodic cells of alternating semiconductor and contact, each with two interfaces and its own orientation of the contact, which takes the strain. The learned potential PET-MAD chose each cell's endings and arrangement. Our DFT code then relaxed all but the semiconductor's middle in r²SCAN (PAW, 480 eV). A barrier joins r²SCAN's Fermi level to the bulk's HSE06 band edges through the electrostatic potential in that middle, with spin–orbit coupling in the valence edge. It and the interface energy are means of the cell's two interfaces. The interface energy is against the bulk semiconductor and the strained contact, whose strain energy is the learned potential's, at the chemical potentials given, which are in the middle of any range that is left free, and against the pure element for any added atoms. That with no reservoir has each cell at the potentials that favour it least, of those that the two crystals allow. A relaxation has settled once its forces are under 0.12 eV/Å and the next step promises under 0.03 eV, or once they are under 0.35 eV/Å and two steps have gained under 0.03 eV.", "check_against_measurements": {"summary": "This method failed its comparison with measurements on such contacts. Against published barriers of 12 compound contacts on Si and Ge, half of them sputtered nitrides and most with one reading, it was 0.30 eV off (root mean square). The difference between two contacts was 0.36 eV off, which is worse than the 0.26 eV of predicting none, and had the right sign in only 7 of 18 pairs that differ by 0.2 eV or more. Three of the nitrides, including the worst miss, had an amorphous layer at the interface, which the calculation lacks, but it fails without them too. SiGe and interface energies are unchecked. So these values are this method's, and aren't known to be a real contact's.", "properties": {}}, "notes": ["with one cell, the barrier is that of the arrangement found, and another search could give a different one", "every interface is clean and at 0 K; the search lets the outer 3 to 4 Å of each crystal mix, which for a reactive metal can take up most or all of the contact, as that may be only 11 Å thick", "the search is short and can miss the lowest arrangement, and the barriers have no image lowering or band bending", "the k-mesh is shifted to leave out the zone's centre, so states at a band's very edge aren't sampled; a negative barrier means that the Fermi level lies in the band, and its size is rough", "VASP supplied the band edges' small steps from the k-mesh to the true extrema, and the spin–orbit shift"], "electron_barrier_eV": 0.31, "hole_barrier_eV": 0.81, "hse06_band_gap_eV": 1.12, "interface_energy_J_per_m2": 0.52, "interface_energy_with_no_reservoir_J_per_m2": 0.7, "values_are": "means over the cells", "cells_without_a_result": 0, "barrier_standard_error_eV": 0.14, "barrier_standard_error_is": "from the 0.14 eV by which such a contact's cells usually scatter", "chemical_potentials_against_the_elements_eV": {"Si": 0.0, "Y": -0.94, "Au": -0.94}, "cells": [{"contact_face": "(210)", "contact_strains_percent": [1.2, -4.0], "area_angstrom2": 83.7, "formula": "Au22Si101Y24", "electron_barrier_eV": 0.31, "hole_barrier_eV": 0.81, "interface_energy_J_per_m2": 0.52, "rough_electron_barriers_at_the_semiconductors_upper_and_lower_faces_from_the_field_in_its_middle_eV": [0.42, 0.19], "k_mesh": [4, 4, 1], "largest_force_eV_per_angstrom": 0.119, "relaxation_settled": true, "thickest_mixed_layer_angstrom": 1.4, "contact_atoms": 46, "contact_atoms_over_3.6_angstrom_from_the_semiconductors": 26, "structure_from_the_learned_potential": {"lattice_angstrom": [[7.693, 0.0, 0.0], [0.0, 10.879, 0.0], [-3.432, 0.896, 36.786]], "species": ["Y", "Y", "Y", "Au", "Au", "Au", "Y", "Y", "Y", "Au", "Au", "Au", "Y", "Y", "Si", "Si", "Si", "Si", "Si", "Si", "Si", "Y", "Si", "Si", "Si", "Si", "Si", "Si", "Si", "Si", "Si", "Si", "Si", "Si", "Si", "Si", "Si", "Si", "Si", "Si", "Si", "Si", "Si", "Si", "Si", "Si", "Si", "Si", "Si", "Si", "Si", "Si", "Si", "Si", "Si", "Si", "Si", "Si", "Si", "Si", "Si", "Si", "Si", "Si", "Si", "Si", "Si", "Si", "Si", "Si", "Si", "Si", "Si", "Si", "Si", "Si", "Si", "Si", "Si", "Si", "Si", "Si", "Si", "Si", "Si", "Si", "Si", "Si", "Si", "Si", "Si", "Si", "Si", "Si", "Si", "Si", "Si", "Si", "Si", "Si", "Si", "Si", "Si", "Si", "Si", "Si", "Si", "Si", "Si", "Si", "Si", "Si", "Y", "Si", "Si", "Si", "Au", "Y", "Y", "Si", "Au", "Au", "Au", "Y", "Y", "Y", "Au", "Au", "Au", "Y", "Y", "Y", "Au", "Au", "Au", "Y", "Y", "Y", "Au", "Au", "Au", "Y", "Y", "Y", "Au", "Au", "Au"], "cartesian_positions_angstrom": [[0.063, 0.53, -16.313], [7.898, 7.755, -15.353], [7.815, 4.103, -15.53], [2.443, 9.873, -15.442], [2.487, 5.826, -15.3], [2.474, 2.138, -15.457], [4.894, 0.528, -14.325], [4.463, 3.988, -14.184], [4.073, 7.854, -13.993], [7.311, 10.082, -13.792], [6.413, 5.999, -13.437], [7.179, 2.274, -13.258], [2.047, 0.419, -12.624], [1.388, 5.58, -12.316], [4.786, 1.941, -11.872], [4.259, 9.57, -11.656], [5.998, 7.81, -11.646], [2.25, 8.221, -11.607], [0.135, 9.298, -11.511], [3.426, 3.844, -11.448], [1.232, 2.85, -11.327], [6.3, 4.039, -10.799], [5.742, 1.268, -9.713], [3.812, 10.837, -9.679], [7.656, 10.755, -9.654], [1.811, 1.322, -9.62], [2.17, 7.006, -9.582], [3.867, 5.372, -9.594], [5.822, 6.816, -9.533], [0.229, 5.737, -9.475], [5.797, 2.732, -7.803], [0.065, 4.109, -7.756], [3.826, 9.579, -7.665], [1.936, 2.679, -7.692], [7.664, 9.49, -7.679], [5.715, 8.18, -7.644], [3.846, 4.045, -7.674], [1.948, 8.218, -7.608], [5.753, 6.786, -5.758], [5.81, 1.395, -5.808], [1.915, 6.774, -5.758], [1.927, 1.354, -5.756], [0.007, -0.004, -5.774], [-0.019, 5.425, -5.783], [3.875, 0.049, -5.756], [3.841, 5.421, -5.762], [0.0, 9.519, -3.846], [0.0, 4.08, -3.846], [3.846, 9.519, -3.846], [3.846, 4.08, -3.846], [1.923, 2.72, -3.846], [1.923, 8.159, -3.846], [5.77, 2.72, -3.846], [5.77, 8.159, -3.846], [1.923, 1.36, -1.923], [1.923, 6.8, -1.923], [5.77, 1.36, -1.923], [5.77, 6.8, -1.923], [3.846, 5.44, -1.923], [3.846, 0.0, -1.923], [0.0, 5.44, -1.923], [0.0, 0.0, -1.923], [3.846, 4.08, 0.0], [3.846, 9.519, 0.0], [0.0, 4.08, 0.0], [0.0, 9.519, 0.0], [5.77, 8.159, 0.0], [5.77, 2.72, 0.0], [1.923, 8.159, 0.0], [1.923, 2.72, 0.0], [5.77, 6.8, 1.923], [5.77, 1.36, 1.923], [1.923, 6.8, 1.923], [1.923, 1.36, 1.923], [0.0, 0.0, 1.923], [0.0, 5.44, 1.923], [3.846, 0.0, 1.923], [3.846, 5.44, 1.923], [0.0, 9.519, 3.846], [0.0, 4.08, 3.846], [3.846, 9.519, 3.846], [3.846, 4.08, 3.846], [1.923, 2.72, 3.846], [1.923, 8.159, 3.846], [5.77, 2.72, 3.846], [5.77, 8.159, 3.846], [1.915, 1.316, 5.704], [1.941, 6.827, 5.806], [5.741, 1.339, 5.771], [5.774, 6.798, 5.753], [3.854, 5.452, 5.774], [3.834, -0.044, 5.811], [0.012, 5.467, 5.76], [-0.026, -0.019, 5.787], [1.93, 2.762, 7.512], [7.669, 4.068, 7.642], [-0.014, 9.47, 7.713], [5.756, 2.735, 7.666], [5.751, 8.109, 7.707], [3.827, 4.108, 7.707], [1.9, 8.137, 7.801], [3.872, 9.511, 7.81], [2.09, 1.314, 9.275], [0.157, 0.038, 9.554], [5.64, 6.758, 9.62], [3.643, 5.434, 9.67], [7.499, 5.279, 9.655], [1.695, 6.762, 9.746], [6.034, 1.53, 9.665], [4.007, 0.053, 9.761], [7.216, 3.364, 11.212], [1.719, 2.524, 11.152], [5.938, 9.057, 11.488], [3.147, 4.216, 11.683], [1.411, 7.943, 11.822], [0.806, 10.36, 11.805], [3.274, 10.085, 12.017], [5.433, 5.606, 12.189], [4.792, 1.87, 12.35], [3.69, 7.735, 13.016], [6.879, -0.016, 13.731], [7.17, 7.419, 13.738], [6.849, 3.619, 13.781], [1.711, 5.552, 13.885], [1.446, 1.815, 13.849], [1.7, 9.251, 14.575], [3.968, 0.33, 14.687], [3.818, 3.56, 14.92], [3.558, 7.112, 15.579], [5.76, 9.028, 15.73], [6.043, 5.478, 15.935], [6.2, 1.809, 16.035], [0.678, 7.171, 16.625], [0.516, 10.53, 16.914], [0.84, 3.704, 16.263], [2.984, 8.838, 18.031], [2.902, 1.576, 17.096], [2.933, 5.203, 17.692], [5.034, 6.853, 18.971], [5.328, 10.742, 18.187], [5.219, 3.402, 18.423], [-0.33, 8.699, 19.136], [0.102, 1.476, 19.155], [-0.166, 5.105, 19.105], [2.008, 6.971, 20.399], [2.011, 10.173, 20.494], [2.147, 3.434, 20.079]]}, "structure_relaxed_in_r2scan": {"lattice_angstrom": [[7.693, 0.0, 0.0], [0.0, 10.879, 0.0], [-3.437, 0.828, 36.817]], "species": ["Y", "Y", "Y", "Au", "Au", "Au", "Y", "Y", "Y", "Au", "Au", "Au", "Y", "Y", "Si", "Si", "Si", "Si", "Si", "Si", "Si", "Y", "Si", "Si", "Si", "Si", "Si", "Si", "Si", "Si", "Si", "Si", "Si", "Si", "Si", "Si", "Si", "Si", "Si", "Si", "Si", "Si", "Si", "Si", "Si", "Si", "Si", "Si", "Si", "Si", "Si", "Si", "Si", "Si", "Si", "Si", "Si", "Si", "Si", "Si", "Si", "Si", "Si", "Si", "Si", "Si", "Si", "Si", "Si", "Si", "Si", "Si", "Si", "Si", "Si", "Si", "Si", "Si", "Si", "Si", "Si", "Si", "Si", "Si", "Si", "Si", "Si", "Si", "Si", "Si", "Si", "Si", "Si", "Si", "Si", "Si", "Si", "Si", "Si", "Si", "Si", "Si", "Si", "Si", "Si", "Si", "Si", "Si", "Si", "Si", "Si", "Si", "Y", "Si", "Si", "Si", "Au", "Y", "Y", "Si", "Au", "Au", "Au", "Y", "Y", "Y", "Au", "Au", "Au", "Y", "Y", "Y", "Au", "Au", "Au", "Y", "Y", "Y", "Au", "Au", "Au", "Y", "Y", "Y", "Au", "Au", "Au"], "cartesian_positions_angstrom": [[0.062, 0.546, -16.335], [7.872, 7.774, -15.434], [7.777, 4.124, -15.577], [2.438, 9.87, -15.43], [2.474, 5.802, -15.316], [2.458, 2.199, -15.434], [4.916, 0.539, -14.34], [4.506, 3.991, -14.183], [4.122, 7.836, -14.059], [7.348, 10.111, -13.811], [6.444, 6.009, -13.457], [7.192, 2.258, -13.266], [2.041, 0.44, -12.666], [1.415, 5.537, -12.377], [4.813, 1.948, -11.88], [4.228, 9.538, -11.689], [5.987, 7.798, -11.658], [2.212, 8.206, -11.646], [0.103, 9.298, -11.516], [3.41, 3.802, -11.448], [1.181, 2.841, -11.316], [6.274, 4.114, -10.893], [5.734, 1.283, -9.712], [3.823, 10.815, -9.708], [7.64, 10.751, -9.648], [1.8, 1.313, -9.637], [2.167, 7.009, -9.598], [3.854, 5.354, -9.595], [5.809, 6.818, -9.545], [0.227, 5.732, -9.506], [5.806, 2.724, -7.789], [0.07, 4.12, -7.766], [3.828, 9.582, -7.676], [1.935, 2.67, -7.705], [7.664, 9.481, -7.68], [5.711, 8.168, -7.646], [3.849, 4.042, -7.67], [1.957, 8.208, -7.615], [5.757, 6.784, -5.756], [5.808, 1.388, -5.803], [1.916, 6.776, -5.758], [1.925, 1.355, -5.76], [0.007, -0.012, -5.774], [-0.012, 5.417, -5.787], [3.872, 0.045, -5.761], [3.842, 5.422, -5.76], [0.0, 9.519, -3.846], [0.0, 4.08, -3.846], [3.846, 9.519, -3.846], [3.846, 4.08, -3.846], [1.923, 2.72, -3.846], [1.923, 8.159, -3.846], [5.77, 2.72, -3.846], [5.77, 8.159, -3.846], [1.923, 1.36, -1.923], [1.923, 6.8, -1.923], [5.77, 1.36, -1.923], [5.77, 6.8, -1.923], [3.846, 5.44, -1.923], [3.846, 0.0, -1.923], [0.0, 5.44, -1.923], [0.0, 0.0, -1.923], [3.846, 4.08, 0.0], [3.846, 9.519, 0.0], [0.0, 4.08, 0.0], [0.0, 9.519, 0.0], [5.77, 8.159, 0.0], [5.77, 2.72, 0.0], [1.923, 8.159, 0.0], [1.923, 2.72, 0.0], [5.77, 6.8, 1.923], [5.77, 1.36, 1.923], [1.923, 6.8, 1.923], [1.923, 1.36, 1.923], [0.0, 0.0, 1.923], [0.0, 5.44, 1.923], [3.846, 0.0, 1.923], [3.846, 5.44, 1.923], [0.0, 9.519, 3.846], [0.0, 4.08, 3.846], [3.846, 9.519, 3.846], [3.846, 4.08, 3.846], [1.923, 2.72, 3.846], [1.923, 8.159, 3.846], [5.77, 2.72, 3.846], [5.77, 8.159, 3.846], [1.921, 1.333, 5.724], [1.95, 6.843, 5.811], [5.74, 1.348, 5.771], [5.777, 6.813, 5.757], [3.86, 5.458, 5.765], [3.835, -0.037, 5.816], [0.02, 5.478, 5.757], [-0.02, -0.0, 5.78], [1.937, 2.764, 7.555], [7.679, 4.078, 7.633], [-0.003, 9.51, 7.709], [5.766, 2.743, 7.665], [5.768, 8.145, 7.694], [3.835, 4.122, 7.694], [1.903, 8.168, 7.802], [3.887, 9.551, 7.831], [2.086, 1.37, 9.387], [0.176, 0.033, 9.595], [5.685, 6.782, 9.585], [3.68, 5.507, 9.6], [7.504, 5.267, 9.645], [1.696, 6.776, 9.729], [6.06, 1.554, 9.676], [4.012, 0.078, 9.816], [7.164, 3.339, 11.194], [1.711, 2.602, 11.286], [5.939, 8.985, 11.513], [3.192, 4.29, 11.573], [1.388, 7.88, 11.834], [0.798, 10.291, 11.831], [3.259, 10.06, 12.034], [5.441, 5.626, 12.178], [4.669, 1.906, 12.36], [3.681, 7.719, 12.958], [6.834, -0.032, 13.718], [7.212, 7.337, 13.75], [6.845, 3.581, 13.764], [1.753, 5.452, 13.874], [1.44, 1.7, 13.944], [1.701, 9.198, 14.566], [3.98, 0.304, 14.732], [3.815, 3.489, 15.04], [3.577, 7.101, 15.51], [5.782, 8.989, 15.722], [6.076, 5.465, 15.921], [6.199, 1.796, 16.056], [0.716, 7.144, 16.594], [0.528, 10.496, 16.913], [0.853, 3.693, 16.231], [2.993, 8.808, 17.981], [2.878, 1.555, 17.161], [2.916, 5.22, 17.647], [5.045, 6.803, 18.98], [5.333, 10.718, 18.18], [5.166, 3.378, 18.443], [-0.313, 8.641, 19.142], [0.061, 1.414, 19.207], [-0.183, 5.049, 19.145], [2.02, 6.954, 20.412], [1.981, 10.132, 20.466], [2.155, 3.373, 19.988]]}}], "notes_on_the_results": {"notes": ["the search could add or remove atoms at the chemical potentials given, as if from a reservoir, and the interface energy includes what that gained; had the two crystals been their only source, with pure elements left over, the same cells would give 0.70 J/m², or less if those elements reacted in turn"]}, "run_times": ["structure search with the learned potential PET-MAD (147 atoms): 502 s on 16 vCPUs (AMD EPYC).", "r²SCAN relaxation in our DFT code (147 atoms): 89 s on 16 vCPUs (AMD EPYC).", "r²SCAN single point in our DFT code (147 atoms): 818 s on 16 vCPUs (Intel Xeon)."]}